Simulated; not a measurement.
{"formula": "Mg14MnZn", "space_group": "P-6m2", "property": "magnetocrystalline anisotropy and orbital moments", "method": {"name": "r²SCAN with spin–orbit coupling, in the projected form, by second variation, summed by tetrahedra", "program": "dft", "known_error": "On 20 ferromagnetic metals in our tests, given their measured structures and orders, it had the measured easy direction for 16 and the anisotropy constant within a factor of two for 10, but another order can reverse its sign. r²SCAN has no unique form for spins that can tilt. On 60 random magnets with small cells, in the DFT code but with smearing, older PAW data and coarser k-meshes, the spin–orbit part in its multicollinear form, which we trust less, differed from the projected form's by a median of 21%, and had the other sign for 6. In the projected form, second variation came within 10% of self-consistent runs for 56 of the 58 of those that had both."}, "notes": ["The anisotropy is for 0 K, and includes the dipolar energy. We haven't tested the orbital moments against measurements.", "An element's sites are numbered as they come in the structure.", "The remaining notes are on the crystal's structure and ground state.", "r²SCAN can give a metal moments that are too large, or that the real one lacks, and can choose the wrong order."], "caution": "Some of these results are doubtful; see the notes after them.", "structure": {"cell": {"a": 6.262, "c": 10.035}, "sites": [["Mg", "2g", 0, 0, 0.2486], ["Mg", "3j", 0.8323, 0.1677, 0], ["Mg", "3k", 0.8343, 0.1657, 0.5], ["Mg", "6n", 0.4958, 0.5042, 0.251], ["Mn", "1c", "1/3", "2/3", 0], ["Zn", "1d", "1/3", "2/3", 0.5]], "relaxed_in": "r²SCAN", "starting_structure": "a calculated one from the Alexandria database"}, "values": {"anisotropy_constant_MJ_per_m3": -0.017, "anisotropy_energy_meV_per_magnetic_atom": -0.036, "easy_plane_at_right_angles_to": "c", "direction_is_clear_of_the_k_point_error": false, "spin_magnetisation_T": 0.14, "orbital_moments_μB": {"spins along c": {"Mn": 0.016}, "spins along a": {"Mn": 0.016}}}, "ground_state": {"method": "r²SCAN", "program": "dft", "energy_above_hull_meV_per_atom": 42, "magnetic_order": "ferromagnetic"}, "notes_on_the_results": {"notes": ["Spin–orbit coupling is added to the collinear state by second variation. In r²SCAN the spin moments within atomic spheres are Mg2 −0.04, Mn 4.30 μB.", "The spins come out lying in the plane at right angles to c. Along c they cost 0.0360 meV per magnetic atom more, so K = −0.0169 MJ/m³, to within about 0.0147 from the k-points and how they are summed. K is too near its error, so which direction is easier isn't settled.", "In meV per magnetic atom, the energy along a less that along c is made of −0.0227 from spin–orbit coupling in second variation with smearing, −0.0005 from removing the smearing and −0.0129 from the dipolar fields between the atoms (without a sample's shape). Half the change in each element's spin–orbit energy is Mg −0.0020, Mn −0.0230, Zn +0.0024. That splits what two elements cause together equally between them, and would add up to the first part if second order were exact.", "Orbital moments are means over a site's atoms, projected on orthogonalised (Löwdin) atomic orbitals, in second variation, and positive where parallel to the atom's spin.", "The anisotropy field 2|K|/M would be 0.302 T, but no field, magnetic hardness or energy product is given as a value, since K's sign isn't settled.", "The dipolar part is summed over the spin density of the run without spin–orbit coupling. It leaves out each atom's field on itself, taking an atom to be all the points that lie nearest to it. With touching spheres as the atoms, it would be −0.0126 meV per magnetic atom, in place of −0.0129.", "In its projected form, r²SCAN sees the spin density only along the direction that is being tested, so a tilt of the spins away from that direction has no exchange field.", "The finest k-mesh has 1,152 points. The directions' energies are summed on it by tetrahedra, which have no smearing but converge more slowly with the k-mesh. The density, the spin and orbital moments and the elements' shares have a Gaussian smearing of 0.1 eV. The PAW data and the cutoff, of 528 eV, are the defaults of the DFT code."]}, "run_times": {"this_property": ["r²SCAN single point (16 atoms, 144 k-points, spin-polarised): 58 s on 4 vCPUs (Intel Xeon).", "NumPy and SciPy, dipolar sum over the spin density: 19 s on 4 vCPUs (Intel Xeon).", "r²SCAN single point with force-theorem magnetic anisotropy, continued from the converged state (16 atoms, 144 k-points, 1,152-point k-mesh for the non-self-consistent bands, spin-polarised): 6.0 min on 4 vCPUs (Intel Xeon).", "Together these used 29 vCPU-minutes."]}}